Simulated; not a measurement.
{"formula": "ScMnPt6", "space_group": "P4/mmm", "property": "relaxed structure and formation energy", "method": {"name": "r²SCAN", "program": "our DFT code", "known_error": "On magnetic metals in our tests, it missed measured formation enthalpies by 0.08 eV per atom and volumes by 2% on average. Its competing phases and elements may have used one too. Put on one zero, their energies agreed within 0.13 meV per atom in nine of ten, but about one magnetic run in fifty ended in another state."}, "notes": ["A learned potential took the relaxation's first steps, and DFT finished it. No distortion of lower symmetry was looked for, except any that an order of spins or orbitals brings, so the crystal may be unstable against one.", "The values with spin–orbit coupling rest on a further run, with no atom moved and the spins started along c. All the others leave it out. In our tests on six compounds, our DFT code and VASP differed by 0.01 eV per atom on average in the coupling's effect on the formation energy.", "The hull is built from a list of measured and predicted phases of these elements, in the same method. Most of those were relaxed by a learned potential and then loosely by DFT, which in a few left the potential's cell as it was.", "In our tests the cohesive energies of 22 transition metals missed by 0.4 eV per atom on average, and a compound carries its elements' errors in proportion.", "The states at the Fermi level are averaged over about 0.1 eV.", "A label such as Pt1 counts that element's sites, in the structure's order.", "Our list of phases has no other structure of this formula, so none was compared.", "r²SCAN can give a metal moments that are too large, or that the real one lacks, and can choose the wrong order."], "values": {"formation_energy_eV_per_atom": -0.81, "energy_above_hull_meV_per_atom": 7, "cohesive_energy_eV_per_atom": 5.98, "band_gap_eV": 0.0, "states_at_fermi_level_per_eV_per_atom": 0.8, "unenhanced_sommerfeld_coefficient_mJ_per_K2_per_mol_of_atoms": 1.89, "density_g_per_cm3": 17.17, "volume_Å3_per_atom": 15.36, "magnetic_order": "ferromagnetic", "kind_of_order_is_decided_in_this_method": true, "net_moment_μB_per_formula_unit": 4.62, "formation_energy_with_spin_orbit_eV_per_atom": -0.782, "band_gap_with_spin_orbit_eV": 0.0, "states_at_fermi_level_with_spin_orbit_per_eV_per_atom": 0.82, "dimensions_of_bonding": 3, "is_polar": false, "nearest_neighbours_Å": {"Mn–Pt": 2.77, "Pt–Pt": 2.77, "Sc–Pt": 2.79}, "neighbours": {"Sc": "12 Pt (4 at 2.79 and 8 at 2.81 Å) [cuboctahedron]", "Mn": "12 Pt (8 at 2.77 and 4 at 2.79 Å) [cuboctahedron]", "Pt1": "4 Sc at 2.79 Å and 8 Pt at 2.81 Å [cuboctahedron]", "Pt2": "8 Pt at 2.77 Å and 4 Mn at 2.79 Å [cuboctahedron]", "Pt3": "2 Mn at 2.77 Å, 8 Pt (2 at 2.77, 4 at 2.79 and 2 at 2.81 Å) and 2 Sc at 2.81 Å [cuboctahedron]"}, "shortest_distances_of_other_pairs_Å": {"Sc–Sc": 3.94, "Mn–Mn": 3.94, "Sc–Mn": 3.95}, "lowest_mixture_of_other_formulas": [{"formula": "ScPt3", "space_group": "Pm-3m", "share_of_atoms": 0.5, "formation_energy_eV_per_atom": -1.119, "structure_is_from": "the Materials Project"}, {"formula": "MnPt3", "space_group": "Pm-3m", "share_of_atoms": 0.5, "formation_energy_eV_per_atom": -0.515, "structure_is_from": "the Materials Project"}], "energy_above_that_mixture_meV_per_atom": 7}, "structure": {"cell": {"a": 3.942, "c": 7.91}, "sites": [["Sc", "1a", 0, 0, 0], ["Mn", "1b", 0, 0, 0.5], ["Pt", "1c", 0.5, 0.5, 0], ["Pt", "1d", 0.5, 0.5, 0.5], ["Pt", "4i", 0, 0.5, 0.2541]], "relaxed_in": "r²SCAN", "before_relaxation": {"source": "a calculated one from the Alexandria database", "space_group": "P4/mmm", "cell": {"a": 3.968, "c": 7.948}, "sites": [["Sc", "1a", 0, 0, 0], ["Mn", "1b", 0, 0, 0.5], ["Pt", "1c", 0.5, 0.5, 0], ["Pt", "1d", 0.5, 0.5, 0.5], ["Pt", "4i", 0, 0.5, 0.2547]]}}, "notes_on_the_results": {"notes": ["The formation energy is relative to hcp Sc (ferromagnetic in r²SCAN, unlike the real metal; the moments lower it by about 40 meV per atom), antiferromagnetic δ-Mn (lower in r²SCAN than its usual form) and fcc Pt.", "The relaxed crystal is itself among the listed phases, one from Alexandria."]}, "run_times": {"relaxation_and_ground_state": ["The learned potential PET-OMat, first guess at the structure, which DFT may not use (8 atoms): 12 s on 4 vCPUs (AMD EPYC).", "Our DFT code, r²SCAN single point, 9 runs (spin-polarised): from 7 s (8 atoms, 64 k-points) to 37 s (8 atoms, 810 k-points) on 4 vCPUs (AMD EPYC), summing to 3.4 min.", "Our DFT code, r²SCAN single point, 6 runs (spin-polarised): from 8 s (16 atoms, 200 k-points, light settings) to 63 s (32 atoms, 200 k-points) on 16 vCPUs (AMD EPYC), summing to 2.8 min.", "Our DFT code, r²SCAN relaxation, 2 runs (spin-polarised, 4 steps): 9 s (8 atoms, 294 k-points) and 25 s (16 atoms, 160 k-points) on 16 vCPUs (AMD EPYC).", "Our DFT code, r²SCAN relaxation (16 atoms, 160 k-points, spin-polarised, 5 steps): 4.0 min on 16 vCPUs (AMD EPYC).", "Our DFT code, r²SCAN single point, 2 runs (16 atoms, 350 k-points, spin-polarised): 2.6 to 14 min each on 16 vCPUs (AMD EPYC).", "Our DFT code, r²SCAN single point with band energies (8 atoms, 800 k-points, bands at 186 k-points, spin-polarised): 14 s on 16 vCPUs (AMD EPYC).", "Our DFT code, r²SCAN single point with density of states (8 atoms, 144 k-points, 1,152-point k-mesh for the density of states, spin-polarised): 13 s on 16 vCPUs (AMD EPYC).", "Our DFT code, r²SCAN+SOC single point with density of states (8 atoms, 144 k-points, 1,152-point k-mesh for the density of states): 68 s on 16 vCPUs (AMD EPYC).", "Together these used 7.0 vCPU-hours."]}}